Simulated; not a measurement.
{"formula": "KTaP2O6(P2O7)", "space_group": "P2_12_12_1", "property": "elastic stiffness", "method": {"name": "r²SCAN, from the stresses under strains of about 1% with the atoms relaxed, at 0 K", "program": "dft", "known_error": "In our tests of r²SCAN on semiconductors and insulators without moments, the bulk modulus was typically 6% from the measured one (167 crystals), and the shear modulus 4%, mostly too high (57)."}, "notes": ["The constants are the independent ones, in Voigt's notation, with x along a and y in the plane of a and b.", "The first three moduli are a polycrystal's, as Hill's means of Reuss's and Voigt's bounds, and they give the sound speeds and the Debye temperature. The hydrostatic bulk modulus is a single crystal's, in the limit of zero pressure. The minimum conductivity is Cahill's estimate of what vibrations alone would carry in the same solid fully disordered, at high temperature, and isn't the crystal's.", "An elastically stable crystal can still have unstable vibrations.", "The values leave out spin–orbit coupling.", "The remaining notes are on the crystal's structure and ground state.", "In a wide-gap oxide of Ti, V, Nb, Ta, Mo or W, the gap in r²SCAN is typically 0 to 15% below the measured edge of absorption, by our tests.", "With spin–orbit coupling a gap in r²SCAN is usually too narrow, so it needn't be nearer the real one than the gap without."], "caution": "The crystal's structure or ground state is in some doubt; see the notes after the results.", "structure": {"cell": {"a": 7.072, "b": 8.453, "c": 17.972}, "sites": [["K", "4a", 0.2402, 0.2006, 0.024], ["Ta", "4a", 0.2273, 0.7812, 0.7906], ["P", "4a", 0.0587, 0.7868, 0.073], ["P", "4a", 0.0803, 0.3921, 0.5729], ["P", "4a", 0.0992, 0.8418, 0.3207], ["P", "4a", 0.0984, 0.4005, 0.8344], ["O", "4a", 0.0083, 0.2688, 0.5119], ["O", "4a", 0.0052, 0.8328, 0.8542], ["O", "4a", 0.042, 0.557, 0.5543], ["O", "4a", 0.0523, 0.8414, 0.4], ["O", "4a", 0.0683, 0.3005, 0.2317], ["O", "4a", 0.0833, 0.8321, 0.7022], ["O", "4a", 0.0989, 0.399, 0.9158], ["O", "4a", 0.1168, 0.2394, 0.3828], ["O", "4a", 0.1346, 0.563, 0.7976], ["O", "4a", 0.15, 0.9361, 0.0919], ["O", "4a", 0.185, 0.9974, 0.2905], ["O", "4a", 0.1978, 0.6384, 0.0787], ["O", "4a", 0.2436, 0.7075, 0.2961]], "relaxed_in": "r²SCAN", "starting_structure": "a calculated one from the Materials Project"}, "values": {"bulk_modulus_GPa": 34.1, "shear_modulus_GPa": 34.3, "young_modulus_GPa": 77.1, "poisson_ratio": 0.12, "elastically_stable": true, "elastic_constants_GPa": {"C11": 88.9, "C12": 19.6, "C13": 13.2, "C22": 149, "C23": 4.3, "C33": 39.7, "C44": 17.2, "C55": 51.5, "C66": 45.2}, "density_g_per_cm3": 3.41, "hydrostatic_bulk_modulus_GPa": 29.1, "bulk_modulus_bounds_GPa": [29.1, 39.1], "shear_modulus_bounds_GPa": [29.7, 38.8], "universal_anisotropy_index": 1.9, "bulk_over_shear_modulus": 1.0, "young_moduli_along_x_y_z_GPa": [82.3, 145, 37.7], "linear_compressibilities_along_x_y_z_per_TPa": [6.79, 5.16, 22.4], "longitudinal_sound_speed_km_per_s": 4.84, "transverse_sound_speed_km_per_s": 3.17, "mean_sound_speed_km_per_s": 3.47, "debye_temperature_K": 428, "minimum_lattice_thermal_conductivity_W_per_m_K": 1.1}, "ground_state": {"method": "r²SCAN", "program": "dft", "energy_above_hull_meV_per_atom": 0, "magnetic_order": "none"}, "notes_on_the_results": {"notes": ["The remaining notes are on the crystal's structure and ground state.", "The ground state's band edges weren't searched for again with spin–orbit coupling, so its gap with that may be too wide."]}, "run_times": {"this_property": ["r²SCAN relaxation in a fixed cell for the elastic constants, 7 runs (76 atoms, 16 k-points): from 1.9 min (8 steps) to 4.0 min (9 steps) on 16 vCPUs (Intel Xeon), summing to 20 min."]}}